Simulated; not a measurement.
{"formula": "CuPd2O5", "space_group": "C2/c", "property": "orbital make-up of the electronic states", "method": {"name": "r²SCAN+U (U = 3 eV on Cu), with Löwdin's projections of the states", "program": "our DFT code", "known_error": "In our tests on eleven compounds of Cr to Ni, VASP's U, which acts on other orbitals than our DFT code's, gave the d states 1 to 9 points more of the valence edge, in one made the lowest empty state another band's, and moved the d states' centre up by up to 0.4 eV and the anion's p down by up to 0.6 in the five where those were compared, while another choice of orbitals often changes a share by 10 to 60% of itself."}, "notes": ["Our DFT code projects the states on free atoms' orbitals, made orthogonal by Löwdin's method, and our own script averages over energy, so counts and shares are approximate.", "A shell's centre is the mean energy of the middle 80% of its filled states, over all its element's atoms, and its marks are the means around their 10% and 90% points. Its count includes its share of the bonds, so a formally empty shell has one too.", "What a shell has below the lowest energy that is counted, as in the 2s bands of N, O and F, is left out, so its count can be short.", "Energies are from the valence-band top, and states are counted down to −12 eV. A shell may have gaps between its marks, so its centre is a mean and needn't be a level. Weight in a distant band can pull a mark far out, and the centre too.", "The U lowers the filled states of the shell that it acts on and raises the empty ones, so these figures depend on its size.", "The shares of the highest filled and the lowest empty state are means over any states that are degenerate with them. Those within 0.3 eV can differ, since a flatter band nearby can outweigh that state.", "The rest of the states lies in shells that aren't named, such as most elements' outer s, or in no orbital, as between the atoms. Most metals' empty p shells aren't projected on, so their neighbours' counts and shares take in part of that weight.", "The remaining notes are on the crystal's structure and ground state.", "In our tests on ten oxides and oxychlorides of divalent Cu, the gap in r²SCAN with a U missed measured ones by 0.4 eV on average, and was from 1.0 too narrow to 0.4 too wide.", "r²SCAN+U can choose the wrong magnetic order, or give one to a crystal that really has none.", "Where Cu is beyond divalent, the gap and the moments can be false: r²SCAN with a U gave both to LaCuO₃, whose films are paramagnetic metals (Wang et al., arXiv:2504.07369, 2025)."], "caution": "The crystal's structure or ground state is in some doubt; see the notes after the results.", "values": {"filled_shells": {"Cu 3d": {"electrons_per_atom": 9.2, "centre_eV": -3.56, "lower_mark_eV": -5.8, "upper_mark_eV": -1.8}, "Pd 4d": {"electrons_per_atom": 7.9, "centre_eV": -4.06, "lower_mark_eV": -6.9, "upper_mark_eV": -1.2}, "O 2p": {"electrons_per_atom": 4.9, "centre_eV": -3.62, "lower_mark_eV": -6.9, "upper_mark_eV": -0.8}}, "shares_within_0.3_eV_of_the_valence_band_top_percent": {"O 2p": 67, "Pd 4d": 21, "Cu 3d": 9, "the rest": 3}, "shares_within_0.3_eV_of_the_conduction_band_bottom_percent": {"Pd 4d": 44, "O 2p": 37, "Cu 3d": 8, "the rest": 11}, "shares_of_the_highest_filled_state_percent": {"O 2p": 70, "Pd 4d": 19, "Cu 3d": 9, "the rest": 2}, "shares_of_the_lowest_empty_state_percent": {"O 2p": 36, "Pd 4d": 32, "Cu 3d": 21, "the rest": 10}, "other_spins_edge_below_the_valence_band_top_eV": 0.21, "other_spins_edge_above_the_conduction_band_bottom_eV": 0.04, "top_and_bottom_have_opposite_spins": true}, "structure": {"cell": {"a": 10.577, "b": 5.058, "c": 6.989, "beta": 113.88}, "sites": [["Cu", "4a", 0, 0, 0], ["Pd", "8f", 0.1865, 0.4967, 0.3806], ["O", "4e", 0, 0.3097, 0.25], ["O", "8f", 0.1303, 0.1556, 0.9354], ["O", "8f", 0.1884, 0.3097, 0.63]], "relaxed_in": "r²SCAN+U (U = 3 eV on Cu)", "starting_structure": "a calculated one from the Open Quantum Materials Database"}, "ground_state": {"method": "r²SCAN+U", "program": "our DFT code", "energy_above_hull_meV_per_atom": 76, "magnetic_order": "ferromagnetic", "kind_of_order_is_decided_in_this_method": false}, "notes_on_the_results": {"notes": ["The remaining notes are on the crystal's structure and ground state.", "The magnetic order is undecided, since the lowest states are too close to rank with confidence.", "The electrons with a U may settle in several states, and this is the lowest that a search found in this cell."]}, "run_times": {"this_property": ["Our DFT code, r²SCAN+U single point with density of states (16 atoms, 245 k-points, 1,521-point k-mesh for the density of states, spin-polarised): 92 s on 16 vCPUs (AMD EPYC)."]}}